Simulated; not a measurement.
{"series": "Ni(tmeda)Cl2* + AlCl2* → Ni(tmeda)Cl* + AlCl3* (tmeda is tetramethylethylenediamine, C6H16N2), on the clean faces of conductors", "what_changes": "the face", "about": "These values are gathered from the members' own records, and the series may have further members that aren't given here. A pair of members is compared in the methods that have both. The methods disagree on it if two put it in opposite orders, each by more than any stated margin, and it's otherwise too close to tell if one is within that margin. Signs are counted likewise. A percentage is null where the mean size is within the margin. Agreement between methods doesn't show that they're right.", "quantities": [{"quantity": "the reaction's energy, in eV", "methods_and_checks": ["Plane-wave PAW DFT. rev-vdW-DF2 made the structures and vibrations, from starts that learned potentials proposed, and r²SCAN+rVV10, optB88-vdW and RPBE are single points on those structures. optB88-vdW is close kin to rev-vdW-DF2, so their agreement shows little, and RPBE has no dispersion, so it binds large fragments too weakly. A star marks what is adsorbed. Each fragment is alone in its cell on a clean face, where a film that grows is crowded and rough. Energies are electronic, with no zero-point energy unless they say so. Against 9 binding energies of H, O and small molecules on Ru, Rh and Ir, derived from measurements, the mean absolute error was 0.33 eV (29% of the mean size) in rev-vdW-DF2, 0.49 (43%) in r²SCAN+rVV10, 0.33 (29%) in optB88-vdW and 0.29 (25%) in RPBE. In rev-vdW-DF2, all of them were too strong. RPBE's error is mostly that of NH₃ and two alkanes, which it binds too weakly or not at all. In rev-vdW-DF2, 7 differences between them of over 0.2 eV (0.61 on average) were 25% off, and 100% had the right sign. So rev-vdW-DF2 missed our pass mark (0.2 eV and 25%, with differences under 50% off and 85% right in sign). Trends between faces are barely tested. No measured case had a halogen, a precursor or a large ligand, or was on Mo or a compound. In all 26 whole reactions that were checked against tabulated enthalpies (of metal halides, carbonyls and RuO₄), all four methods put the way from the gaseous precursor to the film too far uphill, by a mean 1.6 to 1.9 eV a molecule (47% to 57% of the mean size). Their spread doesn't show this error, and how it's shared among the steps is unknown."], "members": [{"member": "NiAl(100)", "rev-vdW-DF2": -0.31, "r²SCAN+rVV10": -0.3, "optB88-vdW": -0.32, "RPBE": -0.36}, {"member": "NiAl(110)", "note": "Ni(tmeda)Cl2* is taken as it lands from the gas, with no full bond from its Ni to the slab. A form with one may be much lower, and may be the one in which it lands on another face.", "rev-vdW-DF2": -1.22, "r²SCAN+rVV10": -0.84, "optB88-vdW": -1.21, "RPBE": -0.91}, {"member": "Ni₂Al₃(10-11)", "rev-vdW-DF2": -0.71, "r²SCAN+rVV10": -0.82, "optB88-vdW": -0.7, "RPBE": -0.81}], "agreement": {"margin": 0.05, "all methods but RPBE": {"on_each_member's_sign": {"agree": 3, "disagree": 0}, "on_each_pair's_order": {"agree": 2, "disagree": 0, "too_close_to_tell": 1}}, "all methods": {"on_each_member's_sign": {"agree": 3, "disagree": 0}, "on_each_pair's_order": {"agree": 2, "disagree": 0, "too_close_to_tell": 1}}, "r²SCAN+rVV10 against rev-vdW-DF2": {"on_each_member's_sign": {"agree": 3, "disagree": 0}, "on_each_pair's_order": {"agree": 2, "disagree": 0, "too_close_to_tell": 1}, "mean_difference": 0.0933, "mean_absolute_difference_as_percent_of_the_mean_size": 22.3, "mean_absolute_difference_in_changes_between_members_as_percent_of_their_mean_size": 53.8}, "optB88-vdW against rev-vdW-DF2": {"on_each_member's_sign": {"agree": 3, "disagree": 0}, "on_each_pair's_order": {"agree": 3, "disagree": 0}, "mean_difference": 0.00333, "mean_absolute_difference_as_percent_of_the_mean_size": 1.3, "mean_absolute_difference_in_changes_between_members_as_percent_of_their_mean_size": 2.2}, "RPBE against rev-vdW-DF2": {"on_each_member's_sign": {"agree": 3, "disagree": 0}, "on_each_pair's_order": {"agree": 3, "disagree": 0}, "mean_difference": 0.0533, "mean_absolute_difference_as_percent_of_the_mean_size": 20.5, "mean_absolute_difference_in_changes_between_members_as_percent_of_their_mean_size": 45.1}}}, {"quantity": "the barrier, as the rise from the reactants to the highest of them, the top and the products, in eV", "methods_and_checks": ["Plane-wave PAW DFT. rev-vdW-DF2 made the structures and vibrations, from starts that learned potentials proposed, and r²SCAN+rVV10, optB88-vdW and RPBE are single points on those structures. optB88-vdW is close kin to rev-vdW-DF2, so their agreement shows little, and RPBE has no dispersion, so it binds large fragments too weakly. A star marks what is adsorbed. Each fragment is alone in its cell on a clean face, where a film that grows is crowded and rough. Energies are electronic, with no zero-point energy unless they say so. Against 15 barriers of small molecules on Ru, Rh, Ir and NiAl, derived from measurements (three are those of functionals that match molecular beams, one of them RPBE), the mean absolute error was 0.41 eV (46% of the mean size) in rev-vdW-DF2, 0.50 (55%) in r²SCAN+rVV10, 0.35 (39%) in optB88-vdW and 0.16 (18%) in RPBE. On average rev-vdW-DF2 put the 7 from the gas 0.56 eV (77%) too low, the 5 splittings on the surface 0.29 eV (31%) too low and the 3 recombinations 0.28 eV (22%) too high. In rev-vdW-DF2, 29 differences between them of over 0.2 eV (0.87 on average) were 58% off, and 86% had the right sign. So rev-vdW-DF2 missed our pass mark (0.2 eV and 25%, with differences under 50% off and 85% right in sign). RPBE met it. Trends between faces are barely tested. No measured case had a halogen, a precursor or a large ligand, or was on Mo or a silicide. In all 26 whole reactions that were checked against tabulated enthalpies (of metal halides, carbonyls and RuO₄), all four methods put the way from the gaseous precursor to the film too far uphill, by a mean 1.6 to 1.9 eV a molecule (47% to 57% of the mean size). Their spread doesn't show this error, and how it's shared among the steps is unknown."], "members": [{"member": "NiAl(100)", "note": "The minimum just before the top, with the reactants side by side, lies 0.22 eV below them apart, so the barrier from there is that much higher.", "rev-vdW-DF2": 0.12, "r²SCAN+rVV10": 0.16, "optB88-vdW": 0.07, "RPBE": 0.35}, {"member": "NiAl(110)", "note": "Ni(tmeda)Cl2* is taken as it lands from the gas, with no full bond from its Ni to the slab. A form with one may be much lower, and may be the one in which it lands on another face. The minimum just before the top, with the reactants side by side, lies 0.14 eV below them apart, so the barrier from there is that much higher.", "r²SCAN+rVV10": 0.41, "RPBE": 0.3}, {"member": "Ni₂Al₃(10-11)", "rev-vdW-DF2": 0.24, "r²SCAN+rVV10": 0.28, "RPBE": 0.43}]}]}